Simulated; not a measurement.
{"series": "on α-cristobalite SiO₂(101) with 4.9 single silanols per nm²: first HfL₄ binds at O–H and loses L as HL; and in this step MeOH replaces the grafted group's L with OMe, releasing HL", "what_changes": "the ligand L", "about": "These values are gathered from the members' own records, and the series may have further members that aren't given here. A pair of members is compared in the methods that have both. The methods disagree on it if two put it in opposite orders, each by more than any stated margin, and it's otherwise too close to tell if one is within that margin. Signs are counted likewise. A percentage is null where the mean size is within the margin. Agreement between methods doesn't show that they're right.", "quantities": [{"quantity": "the barrier from the lowest earlier minimum on the surface to the saddle, in eV", "methods_and_checks": ["Plane-wave PAW DFT on slabs in the DFT code, with no zero-point terms. A learned potential proposed the structures, r²SCAN+rVV10 converged them, and any other method is a single point on those. This sort of step missed our check against measurements. Against 4 measured apparent activation energies, of silanes with silica's OH and of water with Al–CH₃, with zero-point terms added, r²SCAN+rVV10 was off by 0.27 eV on average (31% of their mean size), and too low in 2. On the same structures the error was 0.26 eV (30%) in HSE06-D3(BJ), 0.28 eV (33%) in rev-vdW-DF2, 0.48 eV (56%) in RPBE. Of 5 differences over 0.3 eV between those cases, r²SCAN+rVV10 had the right sign in 3, and was off by 0.45 eV (55%) on average. One reference was measured in supercritical CO₂, and one is our slope through two measured rates. No barrier of a metal precursor, or on a nitride, was checked. As a rough test of energies, one molecule's ligand exchanges in r²SCAN+rVV10 released this share of a whole cycle's measured heat, which includes the film's condensation: 72% for Al₂O₃. RPBE has no dispersion term, so can put a state that dispersion binds, as it does a large adsorbed molecule, far too high. The methods' agreement is therefore also counted without it."], "members": [{"member": "Cl", "r²SCAN+rVV10": 1.05, "HSE06-D3(BJ)": 1.06, "rev-vdW-DF2": 0.96, "RPBE": 0.89, "ωB97M-V": 1.22}, {"member": "NEtMe", "note": "Its own record lists a doubt.", "r²SCAN+rVV10": 0.22, "HSE06-D3(BJ)": 0.27, "rev-vdW-DF2": 0.22, "RPBE": 0.18, "ωB97M-V": 0.28}], "agreement": {"margin": 0.03, "all methods but RPBE": {"on_each_member's_sign": {"agree": 2, "disagree": 0}, "on_each_pair's_order": {"agree": 1, "disagree": 0}}, "all methods": {"on_each_member's_sign": {"agree": 2, "disagree": 0}, "on_each_pair's_order": {"agree": 1, "disagree": 0}}, "HSE06-D3(BJ) against r²SCAN+rVV10": {"on_each_member's_sign": {"agree": 2, "disagree": 0}, "on_each_pair's_order": {"agree": 1, "disagree": 0}, "mean_difference": 0.03, "mean_absolute_difference_as_percent_of_the_mean_size": 4.7, "mean_absolute_difference_in_changes_between_members_as_percent_of_their_mean_size": 4.8}, "rev-vdW-DF2 against r²SCAN+rVV10": {"on_each_member's_sign": {"agree": 2, "disagree": 0}, "on_each_pair's_order": {"agree": 1, "disagree": 0}, "mean_difference": -0.045, "mean_absolute_difference_as_percent_of_the_mean_size": 7.1, "mean_absolute_difference_in_changes_between_members_as_percent_of_their_mean_size": 10.8}, "ωB97M-V against r²SCAN+rVV10": {"on_each_member's_sign": {"agree": 2, "disagree": 0}, "on_each_pair's_order": {"agree": 1, "disagree": 0}, "mean_difference": 0.115, "mean_absolute_difference_as_percent_of_the_mean_size": 18.1, "mean_absolute_difference_in_changes_between_members_as_percent_of_their_mean_size": 13.3}, "RPBE against r²SCAN+rVV10": {"on_each_member's_sign": {"agree": 2, "disagree": 0}, "on_each_pair's_order": {"agree": 1, "disagree": 0}, "mean_difference": -0.1, "mean_absolute_difference_as_percent_of_the_mean_size": 15.7, "mean_absolute_difference_in_changes_between_members_as_percent_of_their_mean_size": 14.5}}}, {"quantity": "the largest rise on the whole way from the reactants to the products, any desorption included, in eV", "methods_and_checks": ["Plane-wave PAW DFT on slabs in the DFT code, with no zero-point terms. A learned potential proposed the structures, r²SCAN+rVV10 converged them, and any other method is a single point on those. This sort of step missed our check against measurements. Against 4 measured apparent activation energies, of silanes with silica's OH and of water with Al–CH₃, with zero-point terms added, r²SCAN+rVV10 was off by 0.27 eV on average (31% of their mean size), and too low in 2. On the same structures the error was 0.26 eV (30%) in HSE06-D3(BJ), 0.28 eV (33%) in rev-vdW-DF2, 0.48 eV (56%) in RPBE. Of 5 differences over 0.3 eV between those cases, r²SCAN+rVV10 had the right sign in 3, and was off by 0.45 eV (55%) on average. One reference was measured in supercritical CO₂, and one is our slope through two measured rates. No barrier of a metal precursor, or on a nitride, was checked. As a rough test of energies, one molecule's ligand exchanges in r²SCAN+rVV10 released this share of a whole cycle's measured heat, which includes the film's condensation: 72% for Al₂O₃. RPBE has no dispersion term, so can put a state that dispersion binds, as it does a large adsorbed molecule, far too high. The methods' agreement is therefore also counted without it."], "members": [{"member": "Cl", "r²SCAN+rVV10": 1.35, "HSE06-D3(BJ)": 1.31, "rev-vdW-DF2": 1.2, "RPBE": 0.89, "ωB97M-V": 1.36}, {"member": "NEtMe", "note": "Its own record lists a doubt.", "r²SCAN+rVV10": 0.73, "HSE06-D3(BJ)": 0.6, "rev-vdW-DF2": 0.58, "RPBE": 0.18, "ωB97M-V": 0.74}], "agreement": {"margin": 0.03, "all methods but RPBE": {"on_each_member's_sign": {"agree": 2, "disagree": 0}, "on_each_pair's_order": {"agree": 1, "disagree": 0}}, "all methods": {"on_each_member's_sign": {"agree": 2, "disagree": 0}, "on_each_pair's_order": {"agree": 1, "disagree": 0}}, "HSE06-D3(BJ) against r²SCAN+rVV10": {"on_each_member's_sign": {"agree": 2, "disagree": 0}, "on_each_pair's_order": {"agree": 1, "disagree": 0}, "mean_difference": -0.085, "mean_absolute_difference_as_percent_of_the_mean_size": 8.2, "mean_absolute_difference_in_changes_between_members_as_percent_of_their_mean_size": 14.5}, "rev-vdW-DF2 against r²SCAN+rVV10": {"on_each_member's_sign": {"agree": 2, "disagree": 0}, "on_each_pair's_order": {"agree": 1, "disagree": 0}, "mean_difference": -0.15, "mean_absolute_difference_as_percent_of_the_mean_size": 14.4, "mean_absolute_difference_in_changes_between_members_as_percent_of_their_mean_size": 0.0}, "ωB97M-V against r²SCAN+rVV10": {"on_each_member's_sign": {"agree": 2, "disagree": 0}, "on_each_pair's_order": {"agree": 1, "disagree": 0}, "mean_difference": 0.01, "mean_absolute_difference_as_percent_of_the_mean_size": 1.0, "mean_absolute_difference_in_changes_between_members_as_percent_of_their_mean_size": 0.0}, "RPBE against r²SCAN+rVV10": {"on_each_member's_sign": {"agree": 2, "disagree": 0}, "on_each_pair's_order": {"agree": 1, "disagree": 0}, "mean_difference": -0.505, "mean_absolute_difference_as_percent_of_the_mean_size": 48.6, "mean_absolute_difference_in_changes_between_members_as_percent_of_their_mean_size": 14.5}}}, {"quantity": "the saddle's energy from the gas, in eV", "methods_and_checks": ["Plane-wave PAW DFT on slabs in the DFT code, with no zero-point terms. A learned potential proposed the structures, r²SCAN+rVV10 converged them, and any other method is a single point on those. This sort of step missed our check against measurements. Against 4 measured apparent activation energies, of silanes with silica's OH and of water with Al–CH₃, with zero-point terms added, r²SCAN+rVV10 was off by 0.27 eV on average (31% of their mean size), and too low in 2. On the same structures the error was 0.26 eV (30%) in HSE06-D3(BJ), 0.28 eV (33%) in rev-vdW-DF2, 0.48 eV (56%) in RPBE. Of 5 differences over 0.3 eV between those cases, r²SCAN+rVV10 had the right sign in 3, and was off by 0.45 eV (55%) on average. One reference was measured in supercritical CO₂, and one is our slope through two measured rates. No barrier of a metal precursor, or on a nitride, was checked. As a rough test of energies, one molecule's ligand exchanges in r²SCAN+rVV10 released this share of a whole cycle's measured heat, which includes the film's condensation: 72% for Al₂O₃. RPBE has no dispersion term, so can put a state that dispersion binds, as it does a large adsorbed molecule, far too high. The methods' agreement is therefore also counted without it."], "members": [{"member": "Cl", "r²SCAN+rVV10": -0.15, "HSE06-D3(BJ)": -0.04, "rev-vdW-DF2": -0.12, "RPBE": 0.44, "ωB97M-V": 0.02}, {"member": "NEtMe", "note": "Its own record lists a doubt.", "r²SCAN+rVV10": -0.69, "HSE06-D3(BJ)": -0.55, "rev-vdW-DF2": -0.6, "RPBE": 0.1, "ωB97M-V": -0.57}], "agreement": {"margin": 0.03, "all methods but RPBE": {"on_each_member's_sign": {"agree": 1, "disagree": 0, "too_close_to_tell": 1}, "on_each_pair's_order": {"agree": 1, "disagree": 0}}, "all methods": {"on_each_member's_sign": {"agree": 0, "disagree": 2}, "on_each_pair's_order": {"agree": 1, "disagree": 0}}, "HSE06-D3(BJ) against r²SCAN+rVV10": {"on_each_member's_sign": {"agree": 2, "disagree": 0}, "on_each_pair's_order": {"agree": 1, "disagree": 0}, "mean_difference": 0.125, "mean_absolute_difference_as_percent_of_the_mean_size": 29.8, "mean_absolute_difference_in_changes_between_members_as_percent_of_their_mean_size": 5.6}, "rev-vdW-DF2 against r²SCAN+rVV10": {"on_each_member's_sign": {"agree": 2, "disagree": 0}, "on_each_pair's_order": {"agree": 1, "disagree": 0}, "mean_difference": 0.06, "mean_absolute_difference_as_percent_of_the_mean_size": 14.3, "mean_absolute_difference_in_changes_between_members_as_percent_of_their_mean_size": 11.1}, "ωB97M-V against r²SCAN+rVV10": {"on_each_member's_sign": {"agree": 1, "disagree": 0, "too_close_to_tell": 1}, "on_each_pair's_order": {"agree": 1, "disagree": 0}, "mean_difference": 0.145, "mean_absolute_difference_as_percent_of_the_mean_size": 34.5, "mean_absolute_difference_in_changes_between_members_as_percent_of_their_mean_size": 9.3}, "RPBE against r²SCAN+rVV10": {"on_each_member's_sign": {"agree": 0, "disagree": 2}, "on_each_pair's_order": {"agree": 1, "disagree": 0}, "mean_difference": 0.69, "mean_absolute_difference_as_percent_of_the_mean_size": 164.3, "mean_absolute_difference_in_changes_between_members_as_percent_of_their_mean_size": 37.0}}}, {"quantity": "the adsorption energy, in eV", "methods_and_checks": ["Plane-wave PAW DFT on slabs in the DFT code, with no zero-point terms. A learned potential proposed the structures, r²SCAN+rVV10 converged them, and any other method is a single point on those. This sort of step missed our check against measurements. Against 4 measured apparent activation energies, of silanes with silica's OH and of water with Al–CH₃, with zero-point terms added, r²SCAN+rVV10 was off by 0.27 eV on average (31% of their mean size), and too low in 2. On the same structures the error was 0.26 eV (30%) in HSE06-D3(BJ), 0.28 eV (33%) in rev-vdW-DF2, 0.48 eV (56%) in RPBE. Of 5 differences over 0.3 eV between those cases, r²SCAN+rVV10 had the right sign in 3, and was off by 0.45 eV (55%) on average. One reference was measured in supercritical CO₂, and one is our slope through two measured rates. No barrier of a metal precursor, or on a nitride, was checked. As a rough test of energies, one molecule's ligand exchanges in r²SCAN+rVV10 released this share of a whole cycle's measured heat, which includes the film's condensation: 72% for Al₂O₃. RPBE has no dispersion term, so can put a state that dispersion binds, as it does a large adsorbed molecule, far too high. The methods' agreement is therefore also counted without it."], "members": [{"member": "Cl", "r²SCAN+rVV10": -1.19, "HSE06-D3(BJ)": -1.1, "rev-vdW-DF2": -1.08, "RPBE": -0.45, "ωB97M-V": -1.2}, {"member": "NEtMe", "note": "Its own record lists a doubt.", "r²SCAN+rVV10": -0.91, "HSE06-D3(BJ)": -0.82, "rev-vdW-DF2": -0.82, "RPBE": -0.08, "ωB97M-V": -0.85}], "agreement": {"margin": 0.03, "all methods but RPBE": {"on_each_member's_sign": {"agree": 2, "disagree": 0}, "on_each_pair's_order": {"agree": 1, "disagree": 0}}, "all methods": {"on_each_member's_sign": {"agree": 2, "disagree": 0}, "on_each_pair's_order": {"agree": 1, "disagree": 0}}, "HSE06-D3(BJ) against r²SCAN+rVV10": {"on_each_member's_sign": {"agree": 2, "disagree": 0}, "on_each_pair's_order": {"agree": 1, "disagree": 0}, "mean_difference": 0.09, "mean_absolute_difference_as_percent_of_the_mean_size": 8.6, "mean_absolute_difference_in_changes_between_members_as_percent_of_their_mean_size": 0.0}, "rev-vdW-DF2 against r²SCAN+rVV10": {"on_each_member's_sign": {"agree": 2, "disagree": 0}, "on_each_pair's_order": {"agree": 1, "disagree": 0}, "mean_difference": 0.1, "mean_absolute_difference_as_percent_of_the_mean_size": 9.5, "mean_absolute_difference_in_changes_between_members_as_percent_of_their_mean_size": 7.1}, "ωB97M-V against r²SCAN+rVV10": {"on_each_member's_sign": {"agree": 2, "disagree": 0}, "on_each_pair's_order": {"agree": 1, "disagree": 0}, "mean_difference": 0.025, "mean_absolute_difference_as_percent_of_the_mean_size": 3.3, "mean_absolute_difference_in_changes_between_members_as_percent_of_their_mean_size": 25.0}, "RPBE against r²SCAN+rVV10": {"on_each_member's_sign": {"agree": 2, "disagree": 0}, "on_each_pair's_order": {"agree": 1, "disagree": 0}, "mean_difference": 0.785, "mean_absolute_difference_as_percent_of_the_mean_size": 74.8, "mean_absolute_difference_in_changes_between_members_as_percent_of_their_mean_size": 32.1}}}, {"quantity": "the reaction energy, in eV", "methods_and_checks": ["Plane-wave PAW DFT on slabs in the DFT code, with no zero-point terms. A learned potential proposed the structures, r²SCAN+rVV10 converged them, and any other method is a single point on those. This sort of step missed our check against measurements. Against 4 measured apparent activation energies, of silanes with silica's OH and of water with Al–CH₃, with zero-point terms added, r²SCAN+rVV10 was off by 0.27 eV on average (31% of their mean size), and too low in 2. On the same structures the error was 0.26 eV (30%) in HSE06-D3(BJ), 0.28 eV (33%) in rev-vdW-DF2, 0.48 eV (56%) in RPBE. Of 5 differences over 0.3 eV between those cases, r²SCAN+rVV10 had the right sign in 3, and was off by 0.45 eV (55%) on average. One reference was measured in supercritical CO₂, and one is our slope through two measured rates. No barrier of a metal precursor, or on a nitride, was checked. As a rough test of energies, one molecule's ligand exchanges in r²SCAN+rVV10 released this share of a whole cycle's measured heat, which includes the film's condensation: 72% for Al₂O₃. RPBE has no dispersion term, so can put a state that dispersion binds, as it does a large adsorbed molecule, far too high. The methods' agreement is therefore also counted without it."], "members": [{"member": "Cl", "r²SCAN+rVV10": 0.03, "HSE06-D3(BJ)": 0.09, "rev-vdW-DF2": 0.0, "RPBE": 0.18, "ωB97M-V": 0.03}, {"member": "NEtMe", "note": "Its own record lists a doubt.", "r²SCAN+rVV10": -0.75, "HSE06-D3(BJ)": -0.73, "rev-vdW-DF2": -0.73, "RPBE": -1.08, "ωB97M-V": -0.73}], "agreement": {"margin": 0.03, "all methods but RPBE": {"on_each_member's_sign": {"agree": 1, "disagree": 0, "too_close_to_tell": 1}, "on_each_pair's_order": {"agree": 1, "disagree": 0}}, "all methods": {"on_each_member's_sign": {"agree": 1, "disagree": 0, "too_close_to_tell": 1}, "on_each_pair's_order": {"agree": 1, "disagree": 0}}, "HSE06-D3(BJ) against r²SCAN+rVV10": {"on_each_member's_sign": {"agree": 1, "disagree": 0, "too_close_to_tell": 1}, "on_each_pair's_order": {"agree": 1, "disagree": 0}, "mean_difference": 0.04, "mean_absolute_difference_as_percent_of_the_mean_size": 10.3, "mean_absolute_difference_in_changes_between_members_as_percent_of_their_mean_size": 5.1}, "rev-vdW-DF2 against r²SCAN+rVV10": {"on_each_member's_sign": {"agree": 1, "disagree": 0, "too_close_to_tell": 1}, "on_each_pair's_order": {"agree": 1, "disagree": 0}, "mean_difference": -0.005, "mean_absolute_difference_as_percent_of_the_mean_size": 6.4, "mean_absolute_difference_in_changes_between_members_as_percent_of_their_mean_size": 6.4}, "ωB97M-V against r²SCAN+rVV10": {"on_each_member's_sign": {"agree": 1, "disagree": 0, "too_close_to_tell": 1}, "on_each_pair's_order": {"agree": 1, "disagree": 0}, "mean_difference": 0.01, "mean_absolute_difference_as_percent_of_the_mean_size": 2.6, "mean_absolute_difference_in_changes_between_members_as_percent_of_their_mean_size": 2.6}, "RPBE against r²SCAN+rVV10": {"on_each_member's_sign": {"agree": 1, "disagree": 0, "too_close_to_tell": 1}, "on_each_pair's_order": {"agree": 1, "disagree": 0}, "mean_difference": -0.09, "mean_absolute_difference_as_percent_of_the_mean_size": 61.5, "mean_absolute_difference_in_changes_between_members_as_percent_of_their_mean_size": 61.5}}}]}